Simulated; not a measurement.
{"formula": "Mg15Zr", "space_group": "P-6m2", "property": "electric field gradients and quadrupole couplings", "method": {"name": "r²SCAN", "program": "dft", "known_error": "In our tests on 74 crystals, 83 quadrupole couplings of various elements lay typically 10% from the measured ones, and within 25% four times in five, though small ones can be far off."}, "notes": ["The gradients are for atoms at rest. Vzz is the tensor's principal value of largest size. A coupling is the size of eQVzz/h, for the isotope's tabulated quadrupole moment Q (Stone, IAEA, INDC(NDS)-0833, 2021). A site's number counts its element's sites in the structure's order."], "caution": "Some of these results are doubtful; see the notes after them.", "values": {"sites": {"Mg1": {"Vzz_1e21_V_per_m2": 0.39, "asymmetry": 0.0, "Vzz_axis": "along c", "isotope": "25Mg", "quadrupole_coupling_size_MHz": 1.9, "highest_NQR_line_MHz": 0.569}, "Mg2": {"Vzz_1e21_V_per_m2": -0.17, "asymmetry": 0.0, "Vzz_axis": "along c", "isotope": "25Mg", "quadrupole_coupling_size_MHz": 0.833, "highest_NQR_line_MHz": 0.25}, "Mg3": {"Vzz_1e21_V_per_m2": 0.3, "asymmetry": 0.05, "Vzz_axis": "at right angles to c", "isotope": "25Mg", "quadrupole_coupling_size_MHz": 1.43, "highest_NQR_line_MHz": 0.428}, "Mg4": {"Vzz_1e21_V_per_m2": -1.7, "asymmetry": 0.03, "Vzz_axis": "at right angles to c (towards a neighbouring Zr)", "isotope": "25Mg", "quadrupole_coupling_size_MHz": 8.2, "highest_NQR_line_MHz": 2.46}, "Mg5": {"Vzz_1e21_V_per_m2": -0.64, "asymmetry": 0.32, "Vzz_axis": "towards a neighbouring Zr", "isotope": "25Mg", "quadrupole_coupling_size_MHz": 3.09, "highest_NQR_line_MHz": 0.908}, "Zr": {"Vzz_1e21_V_per_m2": 2.55, "asymmetry": 0.0, "isotope": "91Zr", "quadrupole_coupling_size_MHz": 10.8, "highest_NQR_line_MHz": 3.25}}}, "structure": {"cell": {"a": 6.398, "c": 10.168}, "sites": [["Mg", "1a", 0, 0, 0], ["Mg", "2h", "1/3", "2/3", 0.2555], ["Mg", "3j", 0.4992, 0.5008, 0], ["Mg", "3k", 0.5037, 0.4963, 0.5], ["Mg", "6n", 0.836, 0.164, 0.2511], ["Zr", "1b", 0, 0, 0.5]], "relaxed_in": "r²SCAN", "starting_structure": "a calculated one from the Materials Project"}, "ground_state": {"method": "r²SCAN", "program": "dft", "energy_above_hull_meV_per_atom": 21, "magnetic_order": "none"}, "notes_on_the_results": {"notes": ["At Mg1, a coarser mesh of k-points changes the gradient by 9%.", "At Mg2, a coarser mesh of k-points changes the gradient by 12%.", "At Mg3, a coarser mesh of k-points changes the gradient by 5%.", "At Zr, a coarser mesh of k-points may change the gradient by up to a quarter, or by 0.04 × 10²¹ V/m² where it is small."]}, "run_times": {"this_property": ["r²SCAN single point with electric field gradients (16 atoms, 700 k-points): 14 s on 16 vCPUs (AMD EPYC).", "r²SCAN single point with electric field gradients (16 atoms, 320 k-points): 31 s on 4 vCPUs (AMD EPYC).", "Together these used 5.8 vCPU-minutes."]}}